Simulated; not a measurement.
{"formula": "Li2SeO4", "space_group": "R-3", "property": "spin–orbit splittings at the band edges", "method": {"name": "r²SCAN with spin–orbit coupling", "program": "dft", "known_error": "In our tests on 11 semiconductors with no atom heavier than tellurium, r²SCAN's split-off energies were typically 5% under the measured ones (in Carrier and Wei, arXiv:cond-mat/0403409), while its gaps are usually too narrow, and its spin splittings have had only one test against measurement (Sakano et al., arXiv:1205.3005)."}, "notes": ["The bands, and so the gap, were made self-consistent with spin–orbit coupling, with no atom moved.", "The crystal has an inversion, which with time reversal keeps every level twofold, so no band's spins are split.", "Coordinates of k are in the reciprocal axes of the conventional cell.", "The remaining notes are on the crystal's structure and ground state.", "The gap in r²SCAN is typically 20 to 30% too narrow, by our tests."], "structure": {"cell": {"a": 13.954, "c": 9.306}, "sites": [["Li", "18f", 0.0163, 0.2081, 0.0856], ["Li", "18f", 0.0196, 0.212, 0.4154], ["Se", "18f", 0.0147, 0.2126, 0.7503], ["O", "18f", 0.0039, 0.3244, 0.7486], ["O", "18f", 0.0786, 0.2086, 0.8967], ["O", "18f", 0.0812, 0.2094, 0.606], ["O", "18f", 0.1042, 0.215, 0.2501]], "relaxed_in": "r²SCAN", "starting_structure": "a measured one from the Crystallography Open Database"}, "values": {"r²SCAN_gap_without_the_coupling_eV": 4.93, "r²SCAN_gap_with_the_coupling_eV": 4.93, "valence_top_at": "near k = (0, 0, 0.5)", "conduction_bottom_at": "Γ", "valence_spin_splitting_meV": 0, "valence_spin_splitting_coefficient_α_eV_Å": 0, "conduction_spin_splitting_meV": 0, "conduction_spin_splitting_coefficient_α_eV_Å": 0}, "ground_state": {"method": "r²SCAN", "program": "dft", "energy_above_hull_meV_per_atom": 0, "magnetic_order": "none"}, "notes_on_the_results": {"notes": ["Without the coupling, neither edge is a threefold level that lies clear of the other bands, so no split-off energy is given."]}, "run_times": {"this_property": ["r²SCAN+SOC single point with band energies (42 atoms, 3×3×3 k-mesh, with a search for the band edges over many further k-points): 22 s on 16 vCPUs (AMD EPYC)."]}}